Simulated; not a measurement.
{"formula": "CaCl2", "space_group": "Pnnm", "property": "relaxed structure and ground state", "method": {"name": "r²SCAN", "program": "VASP 6.6.1", "in_general": "The crystal is relaxed with density functional theory in VASP, a plane-wave PAW code, using r²SCAN, a meta-GGA functional, with spin. DFT starts from a learned potential's guess (PET-MAD or PET-OMat) where that lies near the starting structure, and from the starting structure too where the guess goes far. A few collinear magnetic orders are tried wherever a moment survives, and the relaxation keeps the starting symmetry unless such an order lowers it. All this is at 0 K, for perfectly ordered crystals, without zero-point energy, spin–orbit coupling, a Hubbard U or long-range dispersion forces. VASP gives the energies, forces and stresses, and our own optimiser moves the atoms and the cell, with the stress corrected for the finite cutoff."}, "values": {"volume_Å3_per_atom": 28.03, "density_g_per_cm3": 2.19, "formation_energy_eV_per_atom": -2.734, "cohesive_energy_eV_per_atom": 4.28, "band_gap_eV": 6.03, "least_direct_gap_eV": 6.03, "magnetic_order": "none"}, "structure": {"cell": {"a": 6.245, "b": 6.488, "c": 4.15}, "sites": [["Ca", "2a", 0, 0, 0], ["Cl", "4g", 0.273, 0.3317, 0]], "relaxed_in": "r²SCAN", "starting_structure": "a measured one from the Crystallography Open Database", "before_relaxation": {"space_group": "Pnnm", "cell": {"a": 6.24, "b": 6.43, "c": 4.2}, "sites": [["Ca", "2a", 0, 0, 0], ["Cl", "4g", 0.275, 0.325, 0]]}}, "measured": ["Measured at an unlisted temperature: a = 6.240 Å, b = 6.430 Å and c = 4.200 Å (Zeitschrift für Kristallographie 90, 374, 1935; COD 1011280). Cells that old were often given in kX units, and so may be 0.2% too short. The relaxed volume is 0.2% smaller. In the measured cell, the relaxed fractional coordinates put every atom within 0.05 Å of its measured place."], "notes_on_the_results": {"notes": ["Relaxed CaCl₂: space group Pnnm, 6 atoms in the primitive cell, 28.03 Å³ per atom, 2.19 g/cm³", "Neighbours: Ca has 6 Cl (4 at 2.74 and 2 at 2.75 Å) [CaCl₆ octahedron, angles 82 to 98°]. Cl has 3 Ca (2 at 2.74 and 1 at 2.75 Å).", "Formation energy: −2.734 eV per atom, from fcc Ca (space group Fm-3m) and Cl₂ molecules.", "Cohesive energy: 4.28 eV per atom, from free atoms. The elements' own are Ca 2.09, Cl 1.28. These all leave out spin–orbit coupling, which usually lowers a free atom's energy more than a bound one's, and so would probably lower the crystal's cohesive energy by up to about 0.02 eV per atom.", "Magnetism: no moments survive from a start with parallel spins.", "Band gap (r²SCAN): 6.03 eV, direct, at Γ."]}, "run_times": {"this_calculation": ["VASP, r²SCAN single point, 2 runs (6 atoms): 48 s (24 k-points, spin-polarised, light settings) and 63 s (128 k-points) on 4 vCPUs (AMD EPYC).", "The learned potential PET-OMat, finite-difference Hessian to precondition DFT's relaxation (6 atoms): 10 s on 4 vCPUs (AMD EPYC).", "VASP, r²SCAN relaxation (6 atoms, 24 k-points, 3 steps): 86 s on 4 vCPUs (AMD EPYC).", "VASP, r²SCAN single point with band energies (6 atoms, 54 k-points, bands at 91 k-points): 2.7 min on 4 vCPUs (AMD EPYC).", "Together these used 25 vCPU-minutes."]}}